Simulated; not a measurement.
{"formula": "Sr3Co2TiO9", "space_group": "C2", "property": "magnetic moments under pressure", "method": {"name": "r²SCAN+U (U = 2.3 eV on Co and 1.4 eV on Ti), from cells of slightly less and more volume with the shape and atoms relaxed, at 0 K", "program": "dft", "known_error": "In our tests of r²SCAN on three strongly magnetic metals, the net moment's fall with pressure was within 12% of the measured one in two of them, but three times too small in YFe₂, and in 29 crystals whose d ln m/d ln V was 1 or more, another meta-GGA found no magnetic order in half, and typically differed by a factor of two in the rest."}, "notes": ["The remaining notes are on the crystal's structure and ground state.", "r²SCAN+U can choose the wrong magnetic order, or give one to a crystal that really has none.", "With a U, an order of the d orbitals can distort a crystal far more than it really does."], "caution": "The crystal's structure or ground state is in some doubt; see the notes after the results.", "values": {"log_moment_slope_with_log_volume": 0.26, "hydrostatic_bulk_modulus_GPa": 134}, "structure": {"cell": {"a": 9.523, "b": 5.466, "c": 6.691, "beta": 91}, "sites": [["Sr", "2a", 0, 0, 0], ["Sr", "4c", 0.1655, 0.4964, 0.3301], ["Co", "4c", 0.1671, 0.4962, 0.8332], ["Ti", "2b", 0, 0.0031, 0.5], ["O", "2a", 0, 0.5157, 0], ["O", "4c", 0.0845, 0.2282, 0.6697], ["O", "4c", 0.0913, 0.7212, 0.6675], ["O", "4c", 0.1626, 0.9815, 0.3317], ["O", "4c", 0.2448, 0.2803, 0.0006]], "relaxed_in": "r²SCAN+U (U = 2.3 eV on Co and 1.4 eV on Ti)", "starting_structure": "a calculated one from the Alexandria database"}, "ground_state": {"method": "r²SCAN+U", "program": "dft", "energy_above_hull_meV_per_atom": 50, "magnetic_order": "ferromagnetic"}, "notes_on_the_results": {"notes": ["With 2% less and more volume (steps of 0.02 in ln V), and the shape and atoms relaxed, in the same magnetic order, the pressure changes by +2.87 and −2.50 GPa, which is a bulk modulus of 134 GPa. Each 1% of volume changes a by 0.29%, b by 0.40% and c by 0.31%, and the angles too.", "The integral of the spin density's size, which is 0.44 μB per atom, changes by −0.58% when squeezed and by +0.46% when stretched, so d ln m/d ln V is 0.26. The net moment changes by −0.039 and +0.033 μB per formula unit.", "The remaining notes are on the crystal's structure and ground state.", "The crystal's relaxation began in space group P-3m1 with 15 atoms in the primitive cell, and didn't keep that symmetry.", "The crystal comes out as a metal with its U, which suits insulators: a U favours moments, and an order of charges or orbitals that would open a gap can be missed."]}, "run_times": {"this_property": ["r²SCAN+U relaxation in a fixed cell, 9 runs (15 atoms, 486 k-points, spin-polarised): from 55 s (2 steps) to 4.0 min (6 steps) on 16 vCPUs, summing to 22 min."]}}